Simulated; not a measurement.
{"formula": "LaCeTi2O6", "space_group": "Pmn2_1", "property": "electric field gradients and quadrupole couplings", "method": {"name": "r²SCAN+U (U = 1 eV on Ce and 1.4 eV on Ti)", "program": "dft", "known_error": "In our tests on 74 crystals, none a known magnet or with a U, 83 quadrupole couplings lay typically 10% from the measured ones, but small ones can be far off, and in four salts with nearly degenerate d orbitals Fe's Mössbauer splittings were mostly 1.6 to 3 times too large."}, "notes": ["The gradients are for atoms at rest. Vzz is the tensor's principal value of largest size. A coupling is the size of eQVzz/h, for the isotope's tabulated quadrupole moment Q (Stone, IAEA, INDC(NDS)-0833, 2021). A site's number counts its element's sites in the structure's order.", "Spin–orbit coupling is left out, which can move the gradients at and beside Ce. In our tests it moved some heavy elements' by next to nothing, and Bi's in Bi₂Se₃ by over half.", "The gradients are those of the magnetic state, whose order, uneven filling of the orbitals or slight distortion can give a site a gradient or an asymmetry that the structure's symmetry forbids. Where it makes a site's atoms differ, the largest is given. An NQR line leaves out the hyperfine field of that order, which would split it.", "The remaining notes are on the crystal's structure and ground state.", "In our tests on oxides, the gap in r²SCAN with a U missed measured ones by 0.5 eV on average, and was about as often too wide as too narrow.", "r²SCAN+U can choose the wrong magnetic order, or give one to a crystal that really has none."], "caution": "Some of these results are doubtful; see the notes after them.", "structure": {"cell": {"a": 7.87, "b": 5.699, "c": 5.596}, "sites": [["La", "2a", 0, 0.197, 0], ["Ce", "2a", 0, 0.6964, 0.4776], ["Ti", "4b", 0.2501, 0.7495, 0.9884], ["O", "2a", 0, 0.2641, 0.5763], ["O", "2a", 0, 0.7637, 0.8963], ["O", "4b", 0.2049, 0.949, 0.2831], ["O", "4b", 0.2067, 0.4515, 0.1962]], "relaxed_in": "r²SCAN+U (U = 1 eV on Ce and 1.4 eV on Ti)", "starting_structure": "a guess, made by putting other elements into another crystal's structure, and relaxing or resizing it with learned potentials"}, "values": {"sites": {"La": {"Vzz_1e21_V_per_m2": -10.2, "asymmetry": 0.67, "Vzz_axis": "at 48° to its shortest bond (to O)", "isotope": "139La", "quadrupole_coupling_size_MHz": 51.0, "highest_NQR_line_MHz": 10.4}, "Ce": {"Vzz_1e21_V_per_m2": null}, "Ti": {"Vzz_1e21_V_per_m2": 6.35, "asymmetry": 0.71, "isotope": "49Ti", "quadrupole_coupling_size_MHz": 37.9, "highest_NQR_line_MHz": 7.7}, "O1": {"Vzz_1e21_V_per_m2": -1.3, "asymmetry": 0.54, "isotope": "17O", "quadrupole_coupling_size_MHz": 0.803, "highest_NQR_line_MHz": 0.229}, "O2": {"Vzz_1e21_V_per_m2": -1.05, "asymmetry": 0.71, "isotope": "17O", "quadrupole_coupling_size_MHz": 0.65, "highest_NQR_line_MHz": 0.18}, "O3": {"Vzz_1e21_V_per_m2": -1.32, "asymmetry": 0.91, "isotope": "17O", "quadrupole_coupling_size_MHz": 0.816, "highest_NQR_line_MHz": 0.219}, "O4": {"Vzz_1e21_V_per_m2": -1.53, "asymmetry": 0.62, "isotope": "17O", "quadrupole_coupling_size_MHz": 0.949, "highest_NQR_line_MHz": 0.267}}}, "ground_state": {"method": "r²SCAN+U", "program": "dft", "energy_above_hull_meV_per_atom": 1, "magnetic_order": "ferromagnetic"}, "notes_on_the_results": {"notes": ["In 10²¹ V/m², Vzz comes out as −8.74 (asymmetry 0.61) at Ce. That isn't given as a value, since the f shell may be partly filled, and this calculation can't be relied on for which of its orbitals are filled.", "Where the asymmetry is near 1, Vzz's sign and axis say little.", "The remaining notes are on the crystal's structure and ground state.", "The electrons with a U may settle in several states, and this is the lowest that a search found in this cell."]}, "run_times": {"this_property": ["r²SCAN+U single point with electric field gradients (20 atoms, 160 k-points, spin-polarised): 68 s on 16 vCPUs (Intel Xeon)."]}}